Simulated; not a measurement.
{"formula": "Ag8Zn4Bi", "space_group": "I4/mmm", "property": "plasma frequency and Fermi velocity", "method": {"name": "r²SCAN", "program": "The DFT code and BoltzTraP2 26.3.1", "known_error": "In our tests on 28 metals, its plasma frequencies missed the measured ones by 13% in the median and were mostly too high, most of all in the magnets Fe and FeSn, at 1.7 and 2.6 times the measured."}, "notes": ["BoltzTraP2 interpolated the bands from 1570 irreducible k-points. The sums over the Fermi surface are at 300 K, without spin–orbit coupling. The plasma frequency is Drude's, unscreened. All electrons are taken to have one mean free path λ, which isn't calculated. Correlations that make electrons heavier are left out."], "values": {"plasma_frequency_eV": 5.0, "rms_fermi_velocity_1e5_m_per_s": 7.61, "resistivity_times_mean_free_path_1e-16_ohm_m2": 16.0, "lowest_plasma_frequency_eV": 4.96, "highest_plasma_frequency_eV": 5.09, "resistivity_times_mean_free_path_along_best_axis_1e-16_ohm_m2": 14.9, "resistivity_times_mean_free_path_along_worst_axis_1e-16_ohm_m2": 16.6}, "structure": {"cell": {"a": 9.331, "c": 5.212}, "sites": [["Ag", "8i", 0.3508, 0, 0], ["Ag", "8j", 0.2805, 0.5, 0], ["Zn", "8f", 0.25, 0.25, 0.25], ["Bi", "2a", 0, 0, 0]], "relaxed_in": "r²SCAN", "starting_structure": "a calculated one from the Alexandria database"}, "ground_state": {"method": "r²SCAN", "program": "dft", "energy_above_hull_meV_per_atom": 29, "magnetic_order": "none"}, "notes_on_the_results": {"notes": ["The plasma frequency is 4.96 eV in the ab plane and 5.09 along c, with a root mean square of 5.00. On their own k-mesh, these sums have 0.29 states per eV and atom at the Fermi level.", "The resistivity times λ is 16.6 × 10⁻¹⁶ Ω m² in the ab plane and 14.9 along c, with a harmonic mean of 16.0."]}, "run_times": {"this_property": ["r²SCAN single point with band energies (13 atoms, 180 k-points, bands at 42 k-points): 27 s on 4 vCPUs (AMD EPYC).", "r²SCAN single point with band energies, 9 runs (13 atoms, 180 k-points): from 13 s (bands at 110 k-points) to 37 s (bands at 320 k-points) on 16 vCPUs (AMD EPYC), summing to 4.1 min.", "BoltzTraP2, band interpolation and Boltzmann transport, 5 runs (13 atoms, 6 bands): from 8 s (42 irreducible k-points) to 22 s (1,570 irreducible k-points) on 4 vCPUs (Intel Xeon), summing to 58 s.", "Together these used 71 vCPU-minutes."]}}